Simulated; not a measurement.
{"formula": "MnFe4Ru", "space_group": "F-43m", "property": "Mössbauer parameters", "of": {"nucleus": "99Ru"}, "method": {"name": "r²SCAN", "program": "dft", "known_error": "In our tests its isomer shifts missed 11 measured ones by 0.06 mm/s on average, of a range of 1.9."}, "notes": ["The parameters are for atoms at rest. Velocities are for the γ ray of 89.4 keV.", "The hyperfine field rests on the calculated magnetic order, leaves out its orbital and dipolar parts, which can be as large, and isn't given as a value. In our tests on two oxides, with parallel spins, it was 0.9 and 2.9 times the measured one.", "The isomer shift is against Ru metal, from the density at the nucleus by a straight line that is fitted to the measured shifts of 11 sites. Four of those are complex ions, which we calculated in salts of our own choice.", "The remaining notes are on the crystal's structure and ground state.", "r²SCAN puts the magnetic metals Cr, Fe and Co too low in energy beside many of their compounds, so one that has been made can seem unstable, most of all where that element is among its competing phases.", "r²SCAN can give a metal moments that are too large, or that the real one lacks, and can choose the wrong order."], "caution": "The crystal's structure or ground state is in some doubt; see the notes after the results.", "values": {"sites": {"Ru": {"isomer_shift_mm_per_s": -0.24, "quadrupole_coupling_mm_per_s": 0, "contact_hyperfine_field_T": null}}}, "structure": {"cell": {"a": 6.731}, "sites": [["Mn", "4a", 0, 0, 0], ["Fe", "16e", 0.6241, 0.6241, 0.6241], ["Ru", "4c", 0.25, 0.25, 0.25]], "relaxed_in": "r²SCAN", "starting_structure": "a calculated one from the Alexandria database"}, "ground_state": {"method": "r²SCAN", "program": "dft", "energy_above_hull_meV_per_atom": 151, "magnetic_order": "ferrimagnetic", "kind_of_order_is_decided_in_this_method": false}, "notes_on_the_results": {"notes": ["At Ru the calculation gives a contact hyperfine field of −30.1 T, counted as positive along the crystal's net spin moment.", "By Löwdin's projections, Ru's d orbitals hold 7.56 electrons. These counts move charge from anions to cations, so they compare only between sites with like neighbours, and to about 0.03 electron.", "The remaining notes are on the crystal's structure and ground state.", "The magnetic order is undecided, since the lowest states are too close to rank with confidence.", "The ground state leaves out spin–orbit coupling, which is strong on Ru, and can change or remove the moments, and with them the order and any gap."]}, "run_times": {"this_property": ["r²SCAN single point with electric field gradients, 2 runs (6 atoms, spin-polarised): 1.7 min (14×14×14 k-mesh) and 2.6 min (17×17×17 k-mesh) on 4 vCPUs (Intel Xeon).", "r²SCAN single point (6 atoms, 11×11×11 k-mesh, spin-polarised): 43 s on 4 vCPUs (Intel Xeon).", "Together these used 20 vCPU-minutes."]}}